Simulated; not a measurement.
{"formula": "SrIr2Ga2", "space_group": "P4/nmm", "property": "orbital make-up of the electronic states", "method": {"name": "r²SCAN, with Löwdin's projections of the states", "program": "our DFT code", "known_error": "In our tests on 61 crystals, our DFT code and VASP agreed within 0.05 eV on a centre and 1 point on a share nine times in ten, but another choice of orbitals often changes a share by 10 to 60% of itself, and typically moves a centre by 0.1 eV, or by 0.3 for an early metal's d and 0.7 for a metal's p."}, "notes": ["Our DFT code projects the states on free atoms' orbitals, made orthogonal by Löwdin's method, and our own script averages over energy, so counts and shares are approximate.", "A shell's centre is the mean energy of the middle 80% of its filled states, over all its element's atoms, and its marks are the means around their 10% and 90% points. Its count includes its share of the bonds, so a formally empty shell has one too.", "Energies are from the Fermi level, and states are counted down to −12 eV, or −17 for Ga 4s and Ga 4p. A shell may have gaps between its marks, so its centre is a mean and needn't be a level. Weight in a distant band can pull a mark far out, and the centre too.", "Densities of states are of both spins, and are converged to about 5%, except beside narrow peaks and in dips. Those at the Fermi level are averaged over about 0.1 eV, so beside a steep edge they take in its tail.", "The rest of the states lies in shells that aren't named, such as most elements' outer s, or in no orbital, as between the atoms. Most metals' empty p shells aren't projected on, so their neighbours' counts and shares take in part of that weight.", "The empty d shell of Sr is projected on for the shares, and not for the counts.", "The d shell of Sr is wide enough to take in part of the neighbours' states, so its weight at the Fermi level can be too high.", "These states are calculated without spin–orbit coupling, which would split Ir 5d."], "structure": {"origin_choice": 2, "cell": {"a": 4.317, "c": 10.201}, "sites": [["Sr", "2c", 0.25, 0.25, 0.2419], ["Ir", "2a", 0.75, 0.25, 0], ["Ir", "2c", 0.25, 0.25, 0.6261], ["Ga", "2b", 0.75, 0.25, 0.5], ["Ga", "2c", 0.25, 0.25, 0.8758]], "relaxed_in": "r²SCAN", "starting_structure": "a calculated one from the Open Quantum Materials Database"}, "values": {"filled_shells": {"Ir 5d": {"electrons_per_atom": 8.3, "centre_eV": -2.33, "lower_mark_eV": -4.3, "upper_mark_eV": -1.0}, "Ga 4s": {"electrons_per_atom": 1.2, "centre_eV": -6.88, "lower_mark_eV": -8.8, "upper_mark_eV": -2.6}, "Ga 4p": {"electrons_per_atom": 2.2, "centre_eV": -3.29, "lower_mark_eV": -6.2, "upper_mark_eV": -0.9}}, "states_at_the_fermi_level_per_eV_per_atom": 0.34, "mean_states_per_eV_per_atom_in_ranges_from_the_fermi_level": {"−1.5 to 0 eV": 0.63, "−0.3 to 0 eV": 0.34, "0 to 0.3 eV": 0.38, "0 to 1.5 eV": 0.4}, "shares_at_the_fermi_level_percent": {"Ir 5d": 42, "Ga 4p": 32, "Sr 4d": 11, "Ga 4s": 6, "the rest": 9}, "states_at_the_fermi_level_per_eV_per_atom_of_its_element": {"Sr 4d": 0.19, "Ir 5d": 0.36, "Ga 4s": 0.049, "Ga 4p": 0.28}}, "ground_state": {"method": "r²SCAN", "program": "our DFT code", "energy_above_hull_meV_per_atom": 46, "magnetic_order": "none"}, "notes_on_the_results": {"notes": ["Within 1.5 eV of the Fermi level the density of states, per eV and atom and averaged over about 0.1 eV, is highest (1.02) at −1.10 eV. Within 1.5 eV of the Fermi level it is lowest (0.33) at −0.05 eV.", "The remaining notes are on the crystal's structure and ground state.", "The crystal lies 46 meV per atom above another structure of this formula, one built by analogy with a form of SrRh₂Ga₂, in space group Fddd."]}, "run_times": {"this_property": ["Our DFT code, r²SCAN single point with density of states, 2 runs (10 atoms, 256 k-points, 1,575-point k-mesh for the density of states): 25 to 27 s each on 16 vCPUs (Intel Xeon).", "Of these, the runs added for the analysis of the shells (methods run: r²SCAN) used 7.2 vCPU-minutes.", "Of these, the runs added for the analysis of the Fermi level (methods run: r²SCAN) used 6.7 vCPU-minutes.", "A calculation may also rest on runs that weren't added for it."]}}